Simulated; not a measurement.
{"formula": "Ba2Ga3Bi2", "space_group": "C2/m", "property": "electric field gradients and quadrupole couplings", "method": {"name": "r²SCAN+rVV10", "program": "dft", "known_error": "In our tests on 74 crystals, 83 quadrupole couplings of various elements lay typically 10% from the measured ones, and within 25% four times in five, though small ones can be far off."}, "notes": ["The gradients are for atoms at rest. Vzz is the tensor's principal value of largest size. A coupling is the size of eQVzz/h, for the isotope's tabulated quadrupole moment Q (Stone, IAEA, INDC(NDS)-0833, 2021, and for Bi arXiv:2503.19488). A site's number counts its element's sites in the structure's order. The gradients are calculated with harder PAW data than usual, which can change the gradients at elements other than Bi by about a tenth.", "Spin–orbit coupling is left out, which can move the gradients at and beside Bi. In our tests it moved some heavy elements' by next to nothing, and Bi's in Bi₂Se₃ by over half."], "caution": "Some of these results are doubtful; see the notes after them.", "structure": {"cell": {"a": 12.985, "b": 4.718, "c": 7.115, "beta": 93.03}, "sites": [["Ba", "4i", 0.3539, 0, 0.2821], ["Ga", "2a", 0, 0, 0], ["Ga", "4i", 0.0507, 0, 0.3516], ["Bi", "4i", 0.3564, 0, 0.7866]], "relaxed_in": "r²SCAN+rVV10", "starting_structure": "a calculated one from the Alexandria database"}, "values": {"sites": {"Ba": {"Vzz_1e21_V_per_m2": -3.1, "asymmetry": 0.44, "isotope": "137Ba", "quadrupole_coupling_size_MHz": 17.7, "highest_NQR_line_MHz": 9.13}, "Ga1": {"Vzz_1e21_V_per_m2": -15.3, "asymmetry": 0.33, "isotope": "69Ga", "quadrupole_coupling_size_MHz": 63.3, "highest_NQR_line_MHz": 32.2}, "Ga2": {"Vzz_1e21_V_per_m2": 3.3, "asymmetry": 0.86, "isotope": "69Ga", "quadrupole_coupling_size_MHz": 13.7, "highest_NQR_line_MHz": 7.62}, "Bi": {"Vzz_1e21_V_per_m2": 54.1, "asymmetry": 0.58, "Vzz_axis": "along b", "isotope": "209Bi", "quadrupole_coupling_size_MHz": 552, "highest_NQR_line_MHz": 89.4}}}, "ground_state": {"method": "r²SCAN+rVV10", "program": "dft", "energy_above_hull_meV_per_atom": 88, "magnetic_order": "none"}, "notes_on_the_results": {"notes": ["By Löwdin's projections, Bi's p orbital along the axis of Vzz holds 0.95 electrons, and the two across it 1.22 each on average. These counts move charge from anions to cations, so they compare only between sites with like neighbours, and to about 0.03 electron. In our tests such counts followed large changes of a gradient, but not always those of about 10%.", "At Ba, Ga1 and Ga2, a coarser mesh of k-points may change the gradient by up to a quarter, or by 0.04 × 10²¹ V/m² where it is small.", "Where the asymmetry is near 1, Vzz's sign and axis say little."]}, "run_times": {"this_property": ["r²SCAN+rVV10 single point with electric field gradients, 2 runs (7 atoms, 800 eV cutoff): 55 s (1,920 k-points) and 66 s (900 k-points) on 16 vCPUs (AMD EPYC).", "r²SCAN+rVV10 single point (7 atoms, 480 k-points): 14 s on 16 vCPUs (AMD EPYC).", "Together these used 36 vCPU-minutes."]}}